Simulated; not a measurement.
{"material": "amorphous Ge₄₅Te₃₉Se₁₆", "family": "selector and phase-change alloys", "design": {"base": "Ge", "second": "Se", "second_percent": 16, "third": "Te", "third_percent": 39, "fourth": null, "fourth_percent": 0}, "nominal_atomic_percent": {"Ge": 45.0, "Se": 16.0, "Te": 39.0}, "method": "One cell of this glass, which learned potentials quenched from the melt and DFT then relaxed. One cell's values scatter about the glass's. The melts were cooled under a load, which was chosen to bring six trial glasses near their measured densities. So fast a quench leaves more disorder than a real glass has, and the composition may really crystallise or unmix. VASP then calculated the cells in r²SCAN+rVV10 at one k-point, without spin. A cell counts as relaxed if no force is over 0.15 eV/Å. A learned potential proposes how the ions follow a strain or a field, and directions in which it slides are pinned. That can leave one cell's modulus a fifth too high. The moduli are Voigt's averages, an upper bound. Neighbours are counted within 0.4 Å of the sum of their covalent radii but not across four-membered rings, and their means are over the atoms. The mean bond length averages each kind of bond's median. The formation energy is from the elements' crystals and molecules, whose runs had their own cutoff and k-meshes, with no correction. The electrons' responses are plain r²SCAN's. The spectrum is of independent electrons on a finer mesh, with the empty bands raised by HSE06's shift. Tauc's line is fitted where α is 100,000 to 400,000 per cm. The index is at 1550 nm, from that spectrum alone. The index leaves out the defects' absorption, below the Tauc gap or under 0.25 eV in r²SCAN. A nearly gapless cell's index can be a fifth from the others'.", "check_against_measurements": {"summary": "Against measurements on chalcogenide films and glasses, this method's mean error, and its root-mean-square error in a change, were: density 3% low and 4% (32 cases, and 1 with no value); Young's modulus 14% low and 20% (32 cases); index 7% high and 11% (18 cases); dielectric constant κ 4% high and 24% (8 cases, and 2 with no value); Tauc gap 22% low and 29% (27 cases). Over amorphous materials of all sorts, they were 1% high and 2% for 50 bond lengths, and 1% high and 13% for 53 coordination numbers. Between like materials the Tauc gap did no better than predicting no change. There were too few cases to judge dielectric constant κ. No formation energy or thermal conductivity was compared.", "properties": {"density": {"bar": "met", "least_change_taken_as_resolved": "10%"}, "Young's modulus": {"bar": "missed, with an error in a change of 20%, against a bar of 13% and 44% for predicting no change", "least_change_taken_as_resolved": "22%"}, "refractive index": {"bar": "missed, with an error in a change of 11%, against a bar of 3.5% and 22% for predicting no change", "least_change_taken_as_resolved": "13%"}, "mean bond length": {"bar": "missed, with an error in a change of 2.7% among films, against a bar of 2% and 22% for predicting no change", "least_change_taken_as_resolved": "4%"}, "mean coordination number": {"bar": "missed, with an error in a change of 13% (15% among films), against a bar of 10% and 69% for predicting no change", "least_change_taken_as_resolved": "17%"}}, "failed": {"Tauc gap, between like materials": "an error in a change of 29%, against a bar of 9% and 24% for predicting no change"}}, "atoms_in_the_cell": {"Ge": 45, "Se": 16, "Te": 39}, "density_g_per_cm3": 5.295, "youngs_modulus_gpa": 28.046, "mean_coordination": 2.9, "mean_bond_length_angstrom": 2.622, "formation_energy_ev_per_atom": -0.008, "bulk_modulus_gpa": 20.276, "shear_modulus_gpa": 11.046, "failures": [], "structure_from_the_learned_potential": {"cubic_cell_side_angstrom": 14.357, "positions_angstrom": {"Ge": [[9.866, 2.573, 13.47], [4.481, 7.499, 4.799], [3.307, 1.985, 5.861], [14.303, 7.691, 10.133], [9.497, 5.986, 7.901], [11.987, 1.34, 14.276], [8.358, 1.157, 6.168], [11.557, 10.801, 8.025], [5.557, 11.117, 10.315], [2.208, 0.503, 9.318], [14.101, 11.75, 5.213], [7.335, 12.891, 3.21], [8.912, 9.151, 2.076], [5.228, 1.865, 11.676], [2.495, 4.039, 11.216], [13.07, 8.677, 13.456], [4.443, 3.225, 7.911], [8.32, 1.842, 2.143], [1.802, 5.906, 12.859], [3.586, 8.938, 8.229], [1.081, 6.913, 6.042], [10.017, 3.585, 8.32], [4.763, 0.765, 4.323], [12.454, 5.019, 5.187], [14.276, 1.085, 5.946], [6.268, 2.463, 3.359], [2.235, 10.104, 12.333], [0.166, 10.507, 1.869], [6.62, 10.573, 13.347], [12.801, 7.88, 8.086], [8.061, 8.723, 10.093], [5.673, 4.08, 0.145], [7.423, 9.067, 6.139], [0.706, 0.556, 2.268], [11.943, 0.456, 7.169], [2.039, 1.71, 0.137], [0.089, 12.79, 0.802], [5.143, 7.964, 1.342], [7.796, 5.416, 0.608], [7.336, 7.262, 2.181], [12.855, 9.091, 3.109], [8.658, 12.885, 9.598], [13.465, 4.073, 0.439], [11.678, 13.092, 11.817], [12.016, 1.095, 9.616]], "Se": [[5.801, 9.045, 11.575], [11.031, 7.941, 2.065], [13.482, 13.88, 4.152], [13.832, 5.604, 7.314], [10.808, 2.594, 6.273], [7.093, 3.181, 5.468], [3.281, 5.948, 6.184], [3.306, 7.469, 2.758], [7.233, 10.79, 8.622], [12.157, 10.364, 4.96], [1.509, 10.786, 3.824], [13.734, 2.337, 12.986], [10.184, 0.526, 11.198], [2.68, 1.721, 12.065], [12.877, 2.079, 2.065], [5.139, 4.364, 2.566]], "Te": [[4.881, 9.926, 5.621], [3.486, 13.555, 2.651], [1.166, 9.253, 7.103], [4.544, 0.858, 0.717], [14.223, 6.828, 3.672], [13.407, 6.225, 12.257], [4.957, 10.521, 0.955], [9.569, 0.142, 3.593], [2.166, 14.074, 6.639], [7.02, 6.681, 4.698], [8.017, 2.1, 8.966], [4.917, 0.747, 9.098], [9.951, 12.87, 7.113], [2.457, 7.136, 10.164], [6.347, 12.851, 12.066], [14.096, 10.084, 11.257], [8.039, 0.8, 14.155], [1.844, 12.635, 13.286], [10.513, 11.047, 10.675], [12.068, 3.649, 9.951], [8.51, 4.235, 11.669], [1.173, 8.642, 0.322], [7.034, 6.807, 8.382], [13.863, 12.293, 7.891], [10.416, 6.792, 5.59], [13.89, 13.937, 10.738], [9.101, 10.211, 14.042], [1.785, 4.279, 0.856], [11.854, 12.895, 0.093], [4.842, 6.5, 13.578], [1.759, 3.21, 8.772], [9.792, 3.994, 1.649], [5.044, 4.434, 10.796], [8.753, 10.747, 4.117], [10.829, 7.114, 9.783], [6.229, 13.464, 5.681], [9.115, 6.564, 13.009], [1.322, 2.895, 4.386], [3.14, 11.354, 9.516]]}}, "structure_relaxed_by_dft": {"cubic_cell_side_angstrom": 14.393, "positions_angstrom": {"Ge": [[10.134, 2.705, 13.639], [4.46, 7.45, 4.784], [3.144, 2.067, 6.055], [14.313, 7.63, 10.306], [9.484, 5.903, 7.845], [12.374, 1.3, 13.628], [8.369, 1.109, 6.119], [11.472, 10.763, 7.977], [5.678, 11.152, 10.089], [2.11, 0.849, 9.595], [13.918, 11.687, 5.28], [7.228, 13.03, 3.261], [8.913, 9.276, 2.026], [5.591, 2.081, 11.624], [2.636, 4.179, 11.456], [13.076, 8.892, 13.483], [4.341, 3.436, 8.042], [8.255, 1.835, 2.074], [1.823, 6.033, 13.175], [3.624, 8.805, 8.377], [1.024, 6.906, 5.995], [9.998, 3.497, 8.35], [4.666, 0.822, 4.473], [12.44, 5.038, 5.135], [14.146, 0.814, 5.921], [6.199, 2.424, 3.346], [2.304, 10.09, 12.502], [0.187, 10.636, 1.978], [6.609, 10.579, 13.208], [12.878, 7.891, 8.207], [8.144, 8.753, 9.953], [5.731, 4.078, 0.12], [7.474, 8.888, 6.171], [0.462, 0.573, 2.143], [12.023, 0.642, 7.333], [2.062, 1.682, 0.141], [14.208, 12.822, 0.822], [5.112, 8.032, 1.286], [7.803, 5.485, 0.599], [7.333, 7.376, 2.135], [12.845, 9.155, 3.052], [8.928, 13.056, 9.569], [13.545, 4.156, 0.445], [11.92, 12.873, 11.955], [12.345, 1.09, 9.767]], "Se": [[5.869, 9.08, 11.37], [11.016, 8.003, 2.02], [13.318, 13.769, 4.134], [13.772, 5.63, 7.283], [10.915, 2.588, 6.284], [7.201, 3.18, 5.392], [3.156, 5.786, 6.004], [3.286, 7.638, 2.761], [7.358, 10.795, 8.427], [12.034, 10.253, 4.975], [1.413, 10.805, 4.038], [14.075, 2.853, 12.8], [10.422, 0.274, 11.098], [3.046, 1.841, 12.212], [12.759, 1.917, 1.649], [5.077, 4.344, 2.523]], "Te": [[4.908, 9.774, 5.808], [3.531, 13.548, 2.8], [1.249, 9.18, 7.153], [4.555, 0.732, 0.767], [14.173, 6.852, 3.622], [13.308, 6.359, 12.453], [4.88, 10.588, 0.738], [9.537, 0.167, 3.571], [1.977, 14.175, 6.918], [6.959, 6.59, 4.593], [8.052, 1.877, 9.025], [4.808, 0.882, 9.093], [10.206, 13.054, 6.995], [2.466, 7.176, 10.397], [6.49, 12.866, 11.893], [14.249, 10.107, 11.257], [8.331, 0.781, 14.111], [1.677, 12.638, 13.396], [10.587, 10.958, 10.645], [12.06, 3.648, 10.013], [8.61, 4.102, 11.917], [1.209, 8.799, 0.354], [7.025, 6.782, 8.284], [13.871, 12.123, 7.93], [10.348, 6.753, 5.543], [14.249, 13.996, 10.997], [9.072, 10.076, 13.878], [1.793, 4.262, 1.064], [11.706, 12.337, 0.149], [4.788, 6.499, 13.578], [1.724, 3.502, 8.987], [9.762, 4.029, 1.721], [5.161, 4.622, 10.75], [8.607, 10.816, 4.113], [10.848, 6.95, 9.779], [6.259, 13.569, 5.812], [9.025, 6.638, 12.97], [0.937, 2.836, 4.69], [3.222, 11.368, 9.409]]}}, "run_times": ["melt and quench on a learned NEP in LAMMPS, and an anneal on PET-MAD-S 1.6, 6 runs (100 atoms): 744 to 961 s each on 4 vCPUs (Intel Xeon).", "r²SCAN+rVV10 relaxation in VASP, 5 runs (100 atoms): 601 to 1,015 s each on 16 vCPUs (AMD EPYC).", "r²SCAN response to a field in VASP, 2 runs (100 atoms): 2,320 to 3,292 s each on 16 vCPUs (AMD EPYC, Intel Xeon).", "r²SCAN+rVV10 force constants in VASP, 2 runs (100 atoms): 436 to 627 s each on 16 vCPUs (AMD EPYC, Intel Xeon).", "r²SCAN+rVV10 elastic constants in VASP, 5 runs (100 atoms): 1,027 to 1,802 s each on 16 vCPUs (AMD EPYC).", "HSE06 levels in VASP, 3 runs (100 atoms): 155 to 233 s each on 16 vCPUs (AMD EPYC).", "r²SCAN optical spectrum in VASP, 3 runs (100 atoms): 559 to 793 s each on 16 vCPUs (AMD EPYC, Intel Xeon).", "r²SCAN response to a field in VASP, with no result: 152 s on 16 vCPUs (AMD EPYC)."]}